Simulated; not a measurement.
{"formula": "Sc3Zr5", "space_group": "Pmm2", "property": "magnetic moments under pressure", "method": {"name": "r²SCAN, from cells of slightly less and more volume with the shape and atoms relaxed, at 0 K", "program": "dft", "known_error": "In our tests of r²SCAN on three strongly magnetic metals, the net moment's fall with pressure was within 12% of the measured one in two of them, but three times too small in YFe₂, and in 29 crystals whose d ln m/d ln V was 1 or more, another meta-GGA found no magnetic order in half, and typically differed by a factor of two in the rest."}, "notes": ["The remaining notes are on the crystal's structure and ground state.", "r²SCAN can give a metal moments that are too large, or that the real one lacks, and can choose the wrong order."], "values": {"log_moment_slope_with_log_volume": 0.02, "hydrostatic_bulk_modulus_GPa": 78.1}, "structure": {"cell": {"a": 3.248, "b": 5.171, "c": 11.376}, "sites": [["Sc", "1a", 0, 0, 0], ["Sc", "1b", 0, 0.5, 0.1668], ["Sc", "1c", 0.5, 0, 0.2608], ["Zr", "1a", 0, 0, 0.5047], ["Zr", "1b", 0, 0.5, 0.6681], ["Zr", "1c", 0.5, 0, 0.7517], ["Zr", "1d", 0.5, 0.5, 0.4236], ["Zr", "1d", 0.5, 0.5, 0.914]], "relaxed_in": "r²SCAN", "starting_structure": "a calculated one from the Alexandria database"}, "ground_state": {"method": "r²SCAN", "program": "dft", "energy_above_hull_meV_per_atom": 21, "magnetic_order": "antiferromagnetic"}, "notes_on_the_results": {"notes": ["With 2% less and more volume (steps of 0.02 in ln V), and the shape and atoms relaxed, in the same magnetic order, the pressure changes by +1.61 and −1.51 GPa, which is a bulk modulus of 78.1 GPa. Each 1% of volume changes a by 0.32%, b by 0.33% and c by 0.35%.", "The integral of the spin density's size, which is 0.12 μB per atom, changes by −0.07% when squeezed and by +0.03% when stretched, so d ln m/d ln V is 0.02."]}, "run_times": {"this_property": ["r²SCAN relaxation in a fixed cell, 6 runs (16 atoms, 264 k-points, spin-polarised): from 1.9 min (2 steps) to 3.5 min (4 steps) on 16 vCPUs (AMD EPYC), summing to 16 min."]}}